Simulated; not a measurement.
{"formula": "ZnGeN2", "space_group": "Pna2_1", "property": "relaxed structure and ground state", "method": {"name": "OFR2", "program": "VASP 6.6.1", "in_general": "The crystal is relaxed with density functional theory in VASP, a plane-wave PAW code, using OFR2, a meta-GGA functional that takes the density's Laplacian in place of the orbitals' kinetic energy, with spin. DFT starts from a learned potential's guess (PET-MAD or PET-OMat) where that lies near the starting structure, and from the starting structure too where the guess goes far. A few collinear magnetic orders are tried wherever a moment survives, and the relaxation keeps the starting symmetry unless such an order lowers it. All this is at 0 K, for perfectly ordered crystals, without zero-point energy, spin–orbit coupling, a Hubbard U or long-range dispersion forces. VASP gives the energies, forces and stresses, and our own optimiser moves the atoms and the cell, with the stress corrected for the finite cutoff. In our tests 14 of 17 magnets with up to four atoms gave a result, for 4 to 38 core-hours each, and most larger ones hadn't after three hours on 16 CPUs. Its stress missed its energy's slope by enough to move the volumes of elemental H, Mn and Fe by 4 to 5%, and its forces on Zr were noisy by up to 0.08 eV/Å. Two elements that it doesn't take here converged in it to energies that seem too low by over 0.1 eV per atom, and a compound could do the same.", "caveats": ["In our tests this functional took one or more elements, which it isn't run on, to energies that seem too low by over 0.1 eV per atom. A compound could do the same."]}, "structure": {"cell": {"a": 5.445, "b": 6.414, "c": 5.191}, "sites": [["Zn", "4a", 0.0839, 0.1247, 0], ["Ge", "4a", 0.077, 0.6254, 0.0003], ["N", "4a", 0.0673, 0.6114, 0.3602], ["N", "4a", 0.0967, 0.1388, 0.3908]], "relaxed_in": "OFR2", "starting_structure": "a measured one from the Crystallography Open Database", "before_relaxation": {"space_group": "Pna2_1", "cell": {"a": 5.454, "b": 6.441, "c": 5.194}, "sites": [["Zn", "4a", 0.083, 0.12, 0], ["Ge", "4a", 0.083, 0.625, 0], ["N", "4a", 0.07, 0.615, 0.365], ["N", "4a", 0.095, 0.14, 0.385]]}}, "values": {"volume_Å3_per_atom": 11.33, "density_g_per_cm3": 6.08, "formation_energy_eV_per_atom": -0.325, "band_gap_eV": 1.76, "least_direct_gap_eV": 1.76, "magnetic_order": "none"}, "measured": ["Measured at an unlisted temperature: a = 5.454 Å, b = 6.441 Å and c = 5.194 Å (Wintenberger et al., Materials Research Bulletin 8, 1049, 1973; COD 1528213). The relaxed volume is 0.6% smaller. In the measured cell, the relaxed fractional coordinates put every atom within 0.04 Å of its measured place."], "notes_on_the_results": {"notes": ["Relaxed ZnGeN₂: space group Pna2_1, 16 atoms in the primitive cell, 11.33 Å³ per atom, 6.08 g/cm³", "Neighbours: Zn has 4 N (1 at 2.02, 2 at 2.03 and 1 at 2.04 Å) [ZnN₄ tetrahedron, angles 107 to 114°]. Ge has 4 N (1 at 1.86 and 3 at 1.87 Å) [GeN₄ tetrahedron]. N1 has 2 Ge at 1.86 and 1.87 Å and 2 Zn at 2.02 and 2.03 Å. N2 has 2 Ge at 1.87 Å and 2 Zn at 2.03 and 2.04 Å. The shortest Zn–Ge distance is 3.13 Å, Ge–Ge 3.16 Å and Zn–Zn 3.16 Å.", "Formation energy: −0.325 eV per atom, from hcp Zn (space group P6_3/mmc), Ge (space group Fd-3m) and N₂ molecules.", "Magnetism: no moments survive from a start with parallel spins.", "Band gap (OFR2): 1.76 eV, direct, at Γ."]}, "run_times": {"this_calculation": ["VASP, OFR2 single point (16 atoms, 36 k-points, spin-polarised, light settings): 4.0 min on 4 vCPUs (AMD EPYC).", "VASP, OFR2 single point (16 atoms, 120 k-points): 2.7 min on 16 vCPUs (AMD EPYC).", "The learned potential PET-OMat, finite-difference Hessian to precondition DFT's relaxation (16 atoms): 10 s on 4 vCPUs (Intel Xeon).", "VASP, OFR2 relaxation (16 atoms, 36 k-points, 3 steps): 3.9 min on 16 vCPUs (AMD EPYC).", "VASP, OFR2 single point with band energies (16 atoms, 54 k-points, bands at 97 k-points): 6.0 min on 16 vCPUs (AMD EPYC).", "Together these used 3.6 vCPU-hours."]}}